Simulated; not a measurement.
{"formula": "Hg2(HF2)F4", "space_group": "C2/m", "property": "Bader charges", "method": {"name": "r²SCAN, with Bader's analysis of the density", "program": "our DFT code", "known_error": "In our tests on over 100 crystals, our DFT code's and VASP's mean charges of an element differed by 0.01 e in the median, and by about 0.3 e at most, in perchlorates, where our DFT code's match a calculation with all the electrons."}, "notes": ["Sites are numbered by element in the order of the structure's list, and are given only where an element's atoms differ by 0.05 e or more.", "A Bader charge is not an oxidation state: in a salt it's usually smaller, and in an alloy it also counts how the atoms share the space.", "Our own script averages the atoms' charges, and gives any maximum of the density on a bond between two like atoms of a non-metal or metalloid to those atoms.", "Electrons between the atoms, as in an electride, count as an atom's unless the density has a maximum there.", "The values leave out spin–orbit coupling."], "caution": "The crystal's structure or ground state is in some doubt; see the notes after the results.", "structure": {"cell": {"a": 8.526, "b": 7.259, "c": 5.261, "beta": 115.32}, "sites": [["Hg", "4e", 0.25, 0.25, 0], ["H", "2c", 0, 0, 0.5], ["F", "4g", 0, 0.2421, 0], ["F", "4i", 0.143, 0, 0.6516], ["F", "4i", 0.3217, 0, 0.2342]], "relaxed_in": "r²SCAN", "starting_structure": "a calculated one from the Alexandria database"}, "values": {"mean_charges_e": {"Hg": 1.53, "H": 0.74, "F": -0.63}, "charges_of_unlike_sites_e": {"F1": -0.6, "F2": -0.74, "F3": -0.56}, "mean_basin_volumes_Å3": {"Hg": 17.9, "H": 0.9, "F": 16.6}}, "ground_state": {"method": "r²SCAN", "program": "our DFT code", "energy_above_hull_meV_per_atom": 61, "magnetic_order": "none"}, "notes_on_the_results": {"notes": ["The basins leave out 7% of the cell, where the density is under 0.001 electrons per bohr³.", "The remaining notes are on the crystal's structure and ground state.", "By the formula's charges, there are holes on its Hg or its anions, which r²SCAN may spread too far. So the real crystal may have moments or a gap, as most other salts with such holes do in our calculations."]}, "run_times": {"this_property": ["Our DFT code, r²SCAN single point with Bader charges (9 atoms, 600 k-points): 15 s on 16 vCPUs (Intel Xeon)."]}}